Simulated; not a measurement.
{"formula": "VFe2Rh3", "space_group": "Cmmm", "property": "electric field gradients and quadrupole couplings", "method": {"name": "r²SCAN", "program": "dft", "known_error": "In our tests on 74 crystals, none a known magnet or with a U, 83 quadrupole couplings lay typically 10% from the measured ones, but small ones can be far off, and in four salts with nearly degenerate d orbitals Fe's Mössbauer splittings were mostly 1.6 to 3 times too large."}, "notes": ["The gradients are for atoms at rest. Vzz is the tensor's principal value of largest size. A coupling is the size of eQVzz/h, for the isotope's tabulated quadrupole moment Q (Stone, IAEA, INDC(NDS)-0833, 2021). A site's number counts its element's sites in the structure's order.", "The gradients are those of the magnetic state, whose order, uneven filling of the orbitals or slight distortion can give a site a gradient or an asymmetry that the structure's symmetry forbids. Where it makes a site's atoms differ, the largest is given. An NQR line leaves out the hyperfine field of that order, which would split it.", "The remaining notes are on the crystal's structure and ground state.", "r²SCAN puts the magnetic metals Cr, Fe and Co too low in energy beside many of their compounds, so one that has been made can seem unstable, most of all where that element is among its competing phases.", "r²SCAN can give a metal moments that are too large, or that the real one lacks, and can choose the wrong order."], "caution": "Some of these results are doubtful; see the notes after them.", "values": {"sites": {"V": {"Vzz_1e21_V_per_m2": -0.91, "asymmetry": 0.52, "Vzz_axis": "along a", "isotope": "51V", "quadrupole_coupling_size_MHz": 1.15, "highest_NQR_line_MHz": 0.24}, "Fe1": {"Vzz_1e21_V_per_m2": 1.87, "asymmetry": 0.79}, "Fe2": {"Vzz_1e21_V_per_m2": 2.88, "asymmetry": 0.09}, "Fe3": {"Vzz_1e21_V_per_m2": -1.62, "asymmetry": 0.99}, "Rh1": {"Vzz_1e21_V_per_m2": -3.12, "asymmetry": 0.99}, "Rh2": {"Vzz_1e21_V_per_m2": 4.46, "asymmetry": 0.44}}}, "structure": {"cell": {"a": 3.965, "b": 11.842, "c": 6.848}, "sites": [["V", "4i", 0, 0.3429, 0], ["Fe", "2a", 0, 0, 0], ["Fe", "2d", 0, 0, 0.5], ["Fe", "4j", 0, 0.3293, 0.5], ["Rh", "4l", 0, 0.5, 0.262], ["Rh", "8n", 0, 0.168, 0.2441]], "relaxed_in": "r²SCAN", "starting_structure": "a calculated one from the Alexandria database"}, "ground_state": {"method": "r²SCAN", "program": "dft", "energy_above_hull_meV_per_atom": 50, "magnetic_order": "ferrimagnetic"}, "notes_on_the_results": {"notes": ["By Löwdin's projections, V's d orbitals hold 3.77 electrons, and dxy + dx²−y² − (dxz + dyz)/2 − dz² is −0.04, with z along the axis of Vzz. These counts move charge from anions to cations, so they compare only between sites with like neighbours, and to about 0.03 electron. A positive imbalance makes Vzz more positive, but uneven p orbitals, which aren't counted, often outweigh it.", "At Fe1, Fe2, Fe3, Rh1 and Rh2, a coarser mesh of k-points may change the gradient by up to a quarter, or by 0.04 × 10²¹ V/m² where it is small.", "Where the asymmetry is near 1, Vzz's sign and axis say little."]}, "run_times": {"this_property": ["r²SCAN single point with electric field gradients, 2 runs (12 atoms, spin-polarised): 69 s (540 k-points) and 3.1 min (1,152 k-points) on 16 vCPUs (Intel Xeon).", "r²SCAN single point (12 atoms, 540 k-points, spin-polarised): 27 s on 16 vCPUs (AMD EPYC).", "Together these used 75 vCPU-minutes."]}}